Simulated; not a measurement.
{"formula": "ZrNi2Rh", "space_group": "P4/mmm", "property": "plasma frequency and Fermi velocity", "method": {"name": "r²SCAN", "program": "The DFT code and BoltzTraP2 26.3.1", "known_error": "In our tests on 28 metals, its plasma frequencies missed the measured ones by 13% in the median and were mostly too high, most of all in the magnets Fe and FeSn, at 1.7 and 2.6 times the measured."}, "notes": ["BoltzTraP2 interpolated the bands from 330 irreducible k-points. The sums over the Fermi surface are at 300 K, without spin–orbit coupling. The plasma frequency is Drude's, unscreened. All electrons are taken to have one mean free path λ, which isn't calculated. Correlations that make electrons heavier are left out.", "These are the figures of the magnetic order that is given, and can change much with that order."], "caution": "The crystal's structure or ground state is in some doubt; see the notes after the results.", "values": {"plasma_frequency_eV": 3.97, "rms_fermi_velocity_1e5_m_per_s": 3.59, "resistivity_times_mean_free_path_1e-16_ohm_m2": 13.9, "lowest_plasma_frequency_eV": 3.88, "highest_plasma_frequency_eV": 4.13, "resistivity_times_mean_free_path_along_best_axis_1e-16_ohm_m2": 11.8, "resistivity_times_mean_free_path_along_worst_axis_1e-16_ohm_m2": 15.3, "spin_polarisation_of_current_percent": -18}, "structure": {"cell": {"a": 3.771, "c": 3.851}, "sites": [["Zr", "1a", 0, 0, 0], ["Ni", "2e", 0, 0.5, 0.5], ["Rh", "1c", 0.5, 0.5, 0]], "relaxed_in": "r²SCAN", "starting_structure": "a calculated one from the Alexandria database"}, "ground_state": {"method": "r²SCAN", "program": "dft", "energy_above_hull_meV_per_atom": 0, "magnetic_order": "ferromagnetic"}, "notes_on_the_results": {"notes": ["The plasma frequency is 3.88 eV in the ab plane and 4.13 along c, with a root mean square of 3.97.", "The resistivity times λ is 15.3 × 10⁻¹⁶ Ω m² in the ab plane and 11.8 along c, with a harmonic mean of 13.9.", "The mean plasma frequency is 2.54 eV for the majority spin and 3.05 eV for the minority spin, which add in squares. In these sums the two spins have 0.10 and 0.54 states per eV and atom, with root-mean-square velocities of 5.88 and 2.99 × 10⁵ m/s. With one relaxation time, the current's spin polarisation is 18%, in favour of the minority spin.", "The remaining notes are on the crystal's structure and ground state.", "DFT often gives a metal weak moments that the real one lacks, so this one's may not be real."]}, "run_times": {"this_property": ["r²SCAN single point with band energies (4 atoms, 3,718 k-points, bands at 135 k-points, spin-polarised): 23 s on 4 vCPUs (AMD EPYC).", "r²SCAN single point with band energies, 2 runs (4 atoms, 3,718 k-points, spin-polarised): 14 s (bands at 330 k-points) and 14 s (bands at 320 k-points) on 16 vCPUs (AMD EPYC).", "BoltzTraP2, band interpolation and Boltzmann transport, 2 runs (4 atoms, 8 bands): 19 s (135 irreducible k-points) and 20 s (330 irreducible k-points) on 4 vCPUs (Intel Xeon).", "Together these used 12 vCPU-minutes."]}}